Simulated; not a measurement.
{"material": "BaSi on In₂AsP(001)", "family": "metallic compounds on III–V and II–VI semiconductors", "design": {"semiconductor": "In2AsP", "face": "(001)", "contact": "BaSi"}, "name": "BaSi on In₂AsP(001)", "semiconductor": "In2AsP", "semiconductor_face": "(001)", "contact": "BaSi", "contact_structure": "relaxed from COD 2311051", "contact_space_group": "Cmcm", "spin": "none, so any magnetic order is left out", "terminating_element": null, "segregated_element": null, "method": "Periodic cells of alternating semiconductor and contact, each with two interfaces and its own orientation of the contact, which takes the strain. The learned potential PET-MAD chose each cell's endings and arrangement. Our DFT code then relaxed all but the semiconductor's middle in r²SCAN (with that build's own PAW datasets, at 480 eV). That build's own runs of the bulk crystals set its energies and levels against tables of the crystals' lattices, energies of formation and HSE06 band edges. Those tables and the comparison with measurements were made beforehand, with older builds of our DFT code. A barrier joins r²SCAN's Fermi level to the bulk's HSE06 band edges through the electrostatic potential in that middle, with spin–orbit coupling in the valence edge. It and the interface energy are means of the cell's two interfaces. The interface energy is against the bulk semiconductor and the strained contact, whose strain energy is the learned potential's, at the chemical potentials given, which are in the middle of any range that is left free, and against the pure element for any added atoms. That with no reservoir has each cell at the potentials that favour it least, of those that the two crystals allow with the difference between the two mixed elements held as given. A relaxation has settled once its forces are under 0.12 eV/Å and the next step promises under 0.03 eV, or once they are under 0.35 eV/Å and two steps have gained under 0.03 eV.", "check_against_measurements": {"summary": "This method failed its comparison with measurements on such contacts. Against 47 published barriers of cleanly laid contacts on III–V crystals, nearly all pure metals and two on an antimony-covered face, it was 0.30 eV off (root mean square), and 0.19 eV too low on average. The difference between two contacts on one crystal was 0.22 eV off, which is worse than the 0.17 eV of predicting none, though the difference between two semiconductors under one metal did beat that. These compounds, the ordered alloys and interface energies are unchecked. So these values are this method's, and aren't known to be a real contact's.", "properties": {}}, "notes": ["arsenic's chemical potential is against its layers as r²SCAN relaxed them, which lie much further apart than in grey arsenic", "every interface is clean and at 0 K; the search lets the outer 3 to 4 Å of each crystal mix, which for a reactive metal can take up most or all of the contact, as that may be only 11 Å thick", "the search is short and can miss the lowest arrangement, and the barriers have no image lowering or band bending", "the k-mesh is shifted to leave out the zone's centre, so states at a band's very edge aren't sampled; a negative barrier means that the Fermi level lies in the band, and its size is rough", "VASP supplied the band edges' small steps from the k-mesh to the true extrema, and the spin–orbit shift", "the two mixed elements' chemical potentials differ as the energies of formation of InAs and InP do, or as nearly as the contact allows", "In₂AsP is an ordered crystal, which stands for the alloy with equal parts"], "caution": "Some of these results are doubtful; see the notes after them.", "electron_barrier_eV": 0.27, "hole_barrier_eV": 0.48, "hse06_band_gap_eV": 0.75, "interface_energy_J_per_m2": -0.66, "interface_energy_with_no_reservoir_J_per_m2": -0.11, "values_are": "means over the cells", "cells_without_a_result": 0, "barrier_standard_error_eV": 0.14, "barrier_standard_error_is": "from the 0.14 eV by which such a contact's cells usually scatter", "chemical_potentials_against_the_elements_eV": {"In": -0.37, "As": -0.39, "P": -0.37, "Ba": -0.53, "Si": -0.53}, "cells": [{"contact_face": "(110)", "contact_strains_percent": [2.5, -2.5], "area_angstrom2": 108.3, "formula": "As33Ba31In54P31Si24", "electron_barrier_eV": 0.27, "hole_barrier_eV": 0.48, "interface_energy_J_per_m2": -0.66, "k_mesh": [4, 2, 1], "largest_force_eV_per_angstrom": 0.107, "relaxation_settled": true, "thickest_mixed_layer_angstrom": 2.5, "contact_atoms": 55, "contact_atoms_over_3.6_angstrom_from_the_semiconductors": 31, "structure_from_the_learned_potential": {"lattice_angstrom": [[8.495, -0.0, 0.0], [-0.0, 12.744, 0.0], [0.14, -6.257, 45.588]], "species": ["Si", "Si", "Si", "Si", "Si", "Si", "Si", "Si", "P", "As", "Ba", "Ba", "Ba", "Ba", "Ba", "Ba", "Ba", "Ba", "P", "P", "P", "P", "P", "P", "In", "In", "In", "In", "In", "In", "As", "As", "As", "As", "As", "As", "In", "In", "In", "In", "In", "In", "P", "P", "P", "P", "P", "P", "In", "In", "In", "In", "In", "In", "As", "As", "As", "As", "As", "As", "In", "In", "In", "In", "In", "In", "P", "P", "P", "P", "P", "P", "In", "In", "In", "In", "In", "In", "As", "As", "As", "As", "As", "As", "In", "In", "In", "In", "In", "In", "P", "P", "P", "P", "P", "P", "In", "In", "In", "In", "In", "In", "As", "As", "As", "As", "As", "As", "In", "In", "In", "In", "In", "In", "P", "P", "P", "P", "P", "P", "In", "In", "In", "In", "In", "In", "As", "As", "As", "As", "As", "As", "Ba", "Ba", "Ba", "Ba", "Ba", "Ba", "Ba", "As", "As", "Si", "Si", "Si", "Si", "Si", "Si", "Si", "Si", "Ba", "Ba", "Ba", "Ba", "Ba", "Ba", "Ba", "Ba", "Si", "Si", "Si", "Si", "Si", "Si", "Si", "Si", "Ba", "Ba", "Ba", "Ba", "Ba", "Ba", "Ba", "Ba"], "cartesian_positions_angstrom": [[6.369, 4.538, -18.57], [2.12, 4.54, -18.568], [6.401, 10.677, -18.292], [2.155, 10.678, -18.293], [8.525, 9.572, -17.77], [4.279, 9.58, -17.763], [-0.001, 3.459, -17.763], [4.247, 3.465, -17.761], [4.243, 1.322, -17.352], [-0.008, 1.172, -17.414], [4.253, 6.444, -16.882], [0.005, 6.433, -16.88], [6.346, 0.016, -15.167], [2.145, 0.015, -15.17], [2.132, 8.867, -14.939], [6.381, 8.868, -14.939], [6.367, 3.863, -14.968], [2.132, 3.864, -14.967], [4.251, 6.375, -13.782], [8.498, 6.377, -13.782], [8.5, 10.685, -13.585], [4.252, 10.68, -13.575], [0.002, 2.071, -13.541], [4.249, 2.071, -13.52], [8.498, 8.483, -12.081], [4.251, 8.478, -12.077], [4.248, 4.268, -12.065], [8.495, 4.264, -12.075], [8.493, 12.75, -11.998], [4.244, 12.745, -11.983], [6.375, 8.485, -10.53], [2.126, 8.485, -10.53], [2.122, 4.278, -10.524], [6.374, 4.277, -10.524], [6.373, 12.742, -10.464], [2.119, 12.742, -10.463], [6.371, 10.616, -8.952], [6.371, 2.138, -8.958], [6.371, 6.378, -8.953], [2.123, 10.616, -8.952], [2.123, 2.138, -8.958], [2.123, 6.379, -8.953], [8.495, 10.62, -7.501], [8.495, 2.124, -7.501], [8.495, 6.372, -7.501], [4.247, 10.62, -7.501], [4.247, 2.124, -7.501], [4.247, 6.372, -7.501], [0.0, 0.0, -6.048], [-0.0, 4.248, -6.048], [-0.0, 8.496, -6.048], [4.247, -0.0, -6.048], [4.247, 4.248, -6.048], [4.247, 8.496, -6.048], [6.371, 12.744, -4.501], [6.371, 4.248, -4.501], [6.371, 8.496, -4.501], [2.124, 12.744, -4.501], [2.124, 4.248, -4.501], [2.124, 8.496, -4.501], [6.371, 10.62, -2.952], [6.371, 2.124, -2.952], [6.371, 6.372, -2.952], [2.124, 10.62, -2.952], [2.124, 2.124, -2.952], [2.124, 6.372, -2.952], [8.495, 10.62, -1.5], [8.495, 2.124, -1.5], [8.495, 6.372, -1.5], [4.247, 10.62, -1.5], [4.247, 2.124, -1.5], [4.247, 6.372, -1.5], [0.0, 0.0, -0.047], [-0.0, 4.248, -0.047], [-0.0, 8.496, -0.047], [4.247, -0.0, -0.047], [4.247, 4.248, -0.047], [4.247, 8.496, -0.047], [6.371, 12.744, 1.5], [6.371, 4.248, 1.5], [6.371, 8.496, 1.5], [2.124, 12.744, 1.5], [2.124, 4.248, 1.5], [2.124, 8.496, 1.5], [6.371, 10.62, 3.048], [6.371, 2.124, 3.048], [6.371, 6.372, 3.048], [2.124, 10.62, 3.048], [2.124, 2.124, 3.048], [2.124, 6.372, 3.048], [8.495, 10.62, 4.501], [8.495, 2.124, 4.501], [8.495, 6.372, 4.501], [4.247, 10.62, 4.501], [4.247, 2.124, 4.501], [4.247, 6.372, 4.501], [0.0, 0.0, 5.954], [-0.0, 4.248, 5.954], [-0.0, 8.496, 5.954], [4.247, -0.0, 5.954], [4.247, 4.248, 5.954], [4.247, 8.496, 5.954], [6.371, 12.744, 7.501], [6.371, 4.248, 7.501], [6.371, 8.496, 7.501], [2.124, 12.744, 7.501], [2.124, 4.248, 7.501], [2.124, 8.496, 7.501], [6.37, 10.62, 9.033], [6.366, 2.13, 9.071], [6.366, 6.367, 9.077], [2.122, 10.621, 9.009], [2.114, 2.131, 9.059], [2.116, 6.363, 9.056], [4.229, 10.615, 10.437], [0.016, 10.616, 10.441], [4.224, 6.35, 10.519], [4.23, 2.133, 10.526], [0.012, 6.348, 10.529], [0.002, 2.137, 10.538], [4.212, 8.522, 11.914], [0.041, 8.525, 11.919], [4.2, 12.701, 11.909], [0.052, 12.702, 11.916], [4.251, 4.246, 12.024], [8.476, 4.25, 12.044], [6.37, 8.569, 13.466], [6.369, 12.646, 13.522], [2.135, 8.535, 13.642], [2.13, 12.722, 13.637], [6.344, 4.235, 13.697], [2.132, 4.231, 13.774], [8.374, 6.568, 15.049], [4.363, 6.555, 15.062], [4.397, 1.89, 15.025], [8.348, 1.921, 15.026], [8.45, 10.628, 15.129], [4.287, 10.614, 15.139], [2.0, 4.046, 16.921], [6.424, 8.678, 17.069], [7.263, 4.453, 17.515], [6.544, 0.519, 17.668], [2.331, 0.806, 17.786], [2.136, 7.115, 17.994], [6.332, 6.622, 18.061], [0.224, 12.349, 18.289], [4.396, 12.314, 18.312], [4.099, 5.794, 18.611], [0.194, 5.905, 18.883], [4.674, 2.673, 19.629], [4.307, 9.016, 19.576], [0.147, 2.604, 19.844], [0.012, 9.084, 19.563], [2.318, 12.392, 20.997], [2.256, 5.949, 21.324], [6.538, 12.339, 20.989], [6.442, 5.915, 21.298], [2.223, 9.129, 22.51], [2.344, 2.716, 22.511], [6.471, 9.112, 22.466], [6.573, 2.688, 22.522], [4.354, 7.896, 23.005], [4.447, 1.482, 22.976], [0.099, 7.877, 22.997], [0.206, 1.472, 23.024], [4.42, 4.538, 24.663], [4.372, 10.945, 24.355], [0.172, 4.576, 24.668], [0.122, 10.919, 24.37], [2.305, 1.478, 25.619], [2.294, 7.837, 25.929], [6.554, 1.474, 25.622], [6.461, 7.832, 25.924]]}, "structure_relaxed_in_r2scan": {"lattice_angstrom": [[8.495, 0.0, 0.0], [0.0, 12.744, 0.0], [0.137, -6.297, 45.646]], "species": ["Si", "Si", "Si", "Si", "Si", "Si", "Si", "Si", "P", "As", "Ba", "Ba", "Ba", "Ba", "Ba", "Ba", "Ba", "Ba", "P", "P", "P", "P", "P", "P", "In", "In", "In", "In", "In", "In", "As", "As", "As", "As", "As", "As", "In", "In", "In", "In", "In", "In", "P", "P", "P", "P", "P", "P", "In", "In", "In", "In", "In", "In", "As", "As", "As", "As", "As", "As", "In", "In", "In", "In", "In", "In", "P", "P", "P", "P", "P", "P", "In", "In", "In", "In", "In", "In", "As", "As", "As", "As", "As", "As", "In", "In", "In", "In", "In", "In", "P", "P", "P", "P", "P", "P", "In", "In", "In", "In", "In", "In", "As", "As", "As", "As", "As", "As", "In", "In", "In", "In", "In", "In", "P", "P", "P", "P", "P", "P", "In", "In", "In", "In", "In", "In", "As", "As", "As", "As", "As", "As", "Ba", "Ba", "Ba", "Ba", "Ba", "Ba", "Ba", "As", "As", "Si", "Si", "Si", "Si", "Si", "Si", "Si", "Si", "Ba", "Ba", "Ba", "Ba", "Ba", "Ba", "Ba", "Ba", "Si", "Si", "Si", "Si", "Si", "Si", "Si", "Si", "Ba", "Ba", "Ba", "Ba", "Ba", "Ba", "Ba", "Ba"], "cartesian_positions_angstrom": [[6.365, 4.541, -18.58], [2.117, 4.542, -18.58], [6.407, 10.732, -18.318], [2.158, 10.734, -18.32], [8.53, 9.548, -17.818], [4.28, 9.568, -17.802], [-0.004, 3.434, -17.778], [4.242, 3.463, -17.801], [4.246, 1.328, -17.313], [-0.006, 1.136, -17.414], [4.242, 6.459, -16.836], [-0.005, 6.43, -16.828], [6.345, 0.004, -15.149], [2.148, 0.004, -15.152], [2.131, 8.885, -14.937], [6.382, 8.886, -14.937], [6.362, 3.832, -15.017], [2.136, 3.833, -15.013], [4.254, 6.367, -13.762], [8.5, 6.37, -13.758], [8.501, 10.673, -13.569], [4.253, 10.668, -13.559], [0.001, 2.071, -13.564], [4.249, 2.071, -13.533], [8.5, 8.471, -12.072], [4.253, 8.465, -12.07], [4.25, 4.26, -12.071], [8.496, 4.256, -12.084], [8.496, 12.752, -12.005], [4.248, 12.747, -11.986], [6.376, 8.479, -10.524], [2.128, 8.479, -10.524], [2.122, 4.269, -10.524], [6.376, 4.269, -10.524], [6.377, 12.74, -10.462], [2.12, 12.74, -10.462], [6.372, 10.61, -8.954], [6.371, 2.137, -8.96], [6.372, 6.369, -8.954], [2.123, 10.61, -8.954], [2.124, 2.137, -8.96], [2.123, 6.369, -8.954], [8.495, 10.62, -7.501], [8.495, 2.124, -7.501], [8.495, 6.372, -7.501], [4.247, 10.62, -7.501], [4.247, 2.124, -7.501], [4.247, 6.372, -7.501], [0.0, 0.0, -6.048], [0.0, 4.248, -6.048], [0.0, 8.496, -6.048], [4.247, 0.0, -6.048], [4.247, 4.248, -6.048], [4.247, 8.496, -6.048], [6.371, 12.744, -4.501], [6.371, 4.248, -4.501], [6.371, 8.496, -4.501], [2.124, 12.744, -4.501], [2.124, 4.248, -4.501], [2.124, 8.496, -4.501], [6.371, 10.62, -2.952], [6.371, 2.124, -2.952], [6.371, 6.372, -2.952], [2.124, 10.62, -2.952], [2.124, 2.124, -2.952], [2.124, 6.372, -2.952], [8.495, 10.62, -1.5], [8.495, 2.124, -1.5], [8.495, 6.372, -1.5], [4.247, 10.62, -1.5], [4.247, 2.124, -1.5], [4.247, 6.372, -1.5], [0.0, 0.0, -0.047], [0.0, 4.248, -0.047], [0.0, 8.496, -0.047], [4.247, 0.0, -0.047], [4.247, 4.248, -0.047], [4.247, 8.496, -0.047], [6.371, 12.744, 1.5], [6.371, 4.248, 1.5], [6.371, 8.496, 1.5], [2.124, 12.744, 1.5], [2.124, 4.248, 1.5], [2.124, 8.496, 1.5], [6.371, 10.62, 3.048], [6.371, 2.124, 3.048], [6.371, 6.372, 3.048], [2.124, 10.62, 3.048], [2.124, 2.124, 3.048], [2.124, 6.372, 3.048], [8.495, 10.62, 4.501], [8.495, 2.124, 4.501], [8.495, 6.372, 4.501], [4.247, 10.62, 4.501], [4.247, 2.124, 4.501], [4.247, 6.372, 4.501], [0.0, 0.0, 5.954], [0.0, 4.248, 5.954], [0.0, 8.496, 5.954], [4.247, 0.0, 5.954], [4.247, 4.248, 5.954], [4.247, 8.496, 5.954], [6.371, 12.744, 7.501], [6.371, 4.248, 7.501], [6.371, 8.496, 7.501], [2.124, 12.744, 7.501], [2.124, 4.248, 7.501], [2.124, 8.496, 7.501], [6.37, 10.619, 9.032], [6.368, 2.129, 9.074], [6.368, 6.367, 9.082], [2.123, 10.62, 9.013], [2.12, 2.131, 9.06], [2.119, 6.363, 9.064], [4.234, 10.613, 10.438], [0.013, 10.617, 10.439], [4.229, 6.352, 10.532], [4.232, 2.132, 10.525], [0.011, 6.352, 10.544], [0.008, 2.138, 10.533], [4.204, 8.53, 11.918], [0.045, 8.538, 11.921], [4.199, 12.698, 11.902], [0.048, 12.703, 11.906], [4.25, 4.238, 12.02], [8.48, 4.238, 12.04], [6.368, 8.587, 13.493], [6.369, 12.634, 13.49], [2.13, 8.561, 13.626], [2.125, 12.701, 13.61], [6.347, 4.232, 13.684], [2.137, 4.223, 13.763], [8.385, 6.551, 14.969], [4.348, 6.55, 15.005], [4.391, 1.881, 14.978], [8.336, 1.905, 15.0], [8.456, 10.653, 15.108], [4.299, 10.637, 15.13], [2.015, 4.076, 16.934], [6.421, 8.635, 17.023], [7.319, 4.452, 17.466], [6.511, 0.493, 17.573], [2.322, 0.88, 17.853], [2.151, 7.155, 18.034], [6.304, 6.572, 17.967], [0.194, 12.379, 18.342], [4.394, 12.299, 18.386], [4.118, 5.806, 18.636], [0.184, 5.934, 18.908], [4.664, 2.673, 19.648], [4.304, 9.062, 19.545], [0.15, 2.655, 19.863], [0.016, 9.132, 19.49], [2.299, 12.403, 21.017], [2.264, 5.908, 21.326], [6.531, 12.325, 21.003], [6.442, 5.886, 21.263], [2.228, 9.121, 22.521], [2.337, 2.752, 22.518], [6.488, 9.119, 22.452], [6.561, 2.736, 22.535], [4.366, 7.856, 22.987], [4.445, 1.452, 23.048], [0.094, 7.838, 22.973], [0.189, 1.458, 23.086], [4.419, 4.567, 24.695], [4.379, 10.955, 24.384], [0.172, 4.62, 24.701], [0.121, 10.932, 24.402], [2.303, 1.44, 25.682], [2.31, 7.848, 26.016], [6.552, 1.437, 25.689], [6.452, 7.842, 26.013]]}}], "notes_on_the_results": {"notes": ["in cell 1 the two interfaces together are rich in the semiconductor's anions, as the search could choose among a face's endings and add atoms; a real contact with fewer to draw on could have another barrier", "in its cell the two crystals have mixed, so the interface isn't abrupt: the barrier there is that of the mixed layer found, and not of the contact's own crystal and face, and the interface energy includes the heat of that reaction, as far as this thin cell and short search let it go", "the search could add or remove atoms at the chemical potentials given, as if from a reservoir, and the interface energy includes what that gained; had the two crystals been their only source, with pure elements left over or the alloy's proportions shifted, the same cells would give −0.11 J/m², or less if those elements reacted in turn", "along (001) this ordered alloy is a stack of pure planes, and the search tried only three of each face's four endings, so which parent compound's layer meets the contact, and a surplus of up to a plane, may come from that limit or from only a slight preference"]}, "run_times": ["structure search with the learned potential PET-MAD (173 atoms): 909 s on 16 vCPUs (AMD EPYC).", "r²SCAN relaxation of a contact's cell in our DFT code (173 atoms): 100 s on 32 vCPUs (AMD EPYC).", "r²SCAN single point of a contact's cell in our DFT code (173 atoms): 79 s on 32 vCPUs (AMD EPYC).", "r²SCAN single point of the bulk semiconductor in our DFT code (4 atoms): 8 s on 16 vCPUs (Intel Xeon).", "r²SCAN single points of the bulk references in our DFT code, 5 runs (1 to 4 atoms): 6 to 11 s each on 8 vCPUs (AMD EPYC, Intel Xeon).", "r²SCAN single points of the bulk references in our DFT code, 2 runs (1 to 2 atoms): 4 s each on 16 vCPUs (AMD EPYC)."]}